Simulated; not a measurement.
{"formula": "BiIn2Se4I", "space_group": "Pnma", "property": "refractive index and optical absorption", "method": {"name": "r²SCAN with spin–orbit coupling, by independent particles, with the shift that would give HSE06's gap without the coupling, and without excitons, local fields or phonons", "program": "dft", "known_error": "In our tests it missed 15 measured gaps of compounds of Tl, Pb or Bi by 0.4 eV on average, mostly too low, and eight refractive indices were 4% too high."}, "notes": ["Each transition is smeared by 0.1 eV, which limits how well an onset is placed.", "Local fields would lower the index and the absorption most for light polarised perpendicular to its chains.", "The remaining notes are on the crystal's structure and ground state.", "Without spin–orbit coupling, the gap in r²SCAN+rVV10 of a compound of Pb, Bi or Po can be far wider than the real one, as it is in PbTe and Bi₂Te₃.", "With spin–orbit coupling a gap in r²SCAN+rVV10 is usually too narrow, so it needn't be nearer the real one than the gap without."], "caution": "Some of these results are doubtful; see the notes after them.", "values": {"refractive_index_at_long_wavelengths": 2.97, "electronic_permittivity": 8.84, "refractive_index_at_589_nm": 3.58, "refractive_index_at_589_nm_by_polarisation": {"along a": 3.54, "along b": 3.87, "along c": 3.32}, "birefringence_at_long_wavelengths": 0.202, "birefringence_at_589_nm": 0.54, "abbe_number": null, "onset_of_direct_absorption_at_1_per_μm_eV": 1.82, "onset_above_band_gap_eV": 0.04, "onset_of_direct_absorption_at_10_per_μm_eV": 2.29, "direct_absorption_at_589_nm_per_μm": 7.2, "efficiency_of_an_ideal_solar_cell_0.5_μm_thick_by_direct_absorption_percent": 25.8}, "structure": {"cell": {"a": 13.706, "b": 4.102, "c": 16.82}, "sites": [["Bi", "4c", 0.0392, 0.25, 0.1116], ["In", "4c", 0.243, 0.25, 0.4981], ["In", "4c", 0.3929, 0.25, 0.8624], ["Se", "4c", 0.1074, 0.25, 0.9601], ["Se", "4c", 0.2204, 0.25, 0.3348], ["Se", "4c", 0.3236, 0.25, 0.6426], ["Se", "4c", 0.3854, 0.25, 0.0176], ["I", "4c", 0.0625, 0.25, 0.7226]], "relaxed_in": "r²SCAN+rVV10", "starting_structure": "a calculated one from the Materials Project"}, "ground_state": {"method": "r²SCAN+rVV10", "program": "dft", "energy_above_hull_meV_per_atom": 0, "magnetic_order": "none"}, "notes_on_the_results": {"notes": ["Every transition is moved up by 0.36 eV, which without the coupling would make the least direct gap 2.19 eV, as in HSE06. The coupling narrows r²SCAN's least direct gap by 0.37 eV, to 1.46 eV, which the shift makes 1.82 eV. It narrows r²SCAN's band gap by 0.36 eV, and the same change turns the 2.14 eV in HSE06 into 1.77 eV.", "The absorption at 589 nm is rough: near that height above the edge, a sum on this k-mesh without the coupling is up to 30% off the converged absorption. The absorption that is given below without the coupling is the converged one.", "All polarisations reach 1 per μm together, at 1.82 eV.", "Up to 9 eV, the mean ε₂, smoothed by 0.1 eV, has a peak of 13 at 4.4 eV.", "Light of 589 nm lies above the direct gap, so the index there is the real part of a complex one, which we haven't tested and which can change fast with the wavelength. The mean index rises by 0.2386 from 656 to 486 nm, for an Abbe number of 10.8, which doesn't count, since the crystal absorbs at or near those wavelengths.", "Sunlight (AM1.5G) offers 20.3 mA/cm² above the band gap of 1.77 eV, of which a film 500 nm thick on a mirror, with no reflection at its front, absorbs 19.0. With only the radiative loss of a perfect absorber with that gap, a film's efficiency would be 25.8%.", "Without the coupling, by the same functional and shift, absorption would reach 1 per μm at 2.19 eV, which is 0.05 eV above its band gap of 2.14 eV; the spread between polarisations would be 0.19 eV; the index at 589 nm would be 3.37; a film's efficiency would be 17.5%.", "The remaining notes are on the crystal's structure and ground state.", "The ground state's band edges weren't searched for again with spin–orbit coupling, so its gap with that may be too wide."]}, "run_times": {"this_property": ["r²SCAN single point, 2 runs (32 atoms): 36 s (12 k-points) and 79 s (60 k-points) on 4 vCPUs.", "r²SCAN single point with band energies (32 atoms, 12 k-points, bands at 35 k-points): 4 s on one H100 GPU.", "r²SCAN single point with band energies, 2 runs (32 atoms, 12 k-points): 21 s (bands at 15 k-points) and 38 s (bands at 24 k-points) on 16 vCPUs (AMD EPYC).", "HSE06 single point with band energies (32 atoms, 6 k-points, bands at 10 k-points): 1.7 min on 32 vCPUs (AMD EPYC).", "r²SCAN+SOC single point with band energies (32 atoms, 12 k-points, with a search for the band edges over many further k-points): 2.7 min on 16 vCPUs (AMD EPYC).", "r²SCAN+SOC single point with independent-particle optics (32 atoms, 24 k-points, 192-point k-mesh for the optics, 820 bands): 57 min on 16 vCPUs (Intel Xeon).", "r²SCAN single point with independent-particle optics (32 atoms, 24 k-points, 192-point k-mesh for the optics, 410 bands): 3.3 min on 16 vCPUs (Intel Xeon).", "r²SCAN single point with independent-particle optics (32 atoms, 16 k-points, 4-point k-mesh for the optics, 410 bands, k·p interpolation between the k-points): 5.8 min on 4 vCPUs (Intel Xeon).", "Together these used 18 vCPU-hours and 4 s of an H100."]}}